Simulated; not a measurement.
{"formula": "Cu12Sb4S13", "space_group": "I-43m", "property": "plasma frequency and Fermi velocity", "method": {"name": "r²SCAN", "program": "The DFT code and BoltzTraP2 26.3.1", "known_error": "In our tests on 28 metals, its plasma frequencies missed the measured ones by 13% in the median and were mostly too high, most of all in the magnets Fe and FeSn, at 1.7 and 2.6 times the measured."}, "notes": ["BoltzTraP2 interpolated the bands from 56 irreducible k-points. The sums over the Fermi surface are at 300 K, without spin–orbit coupling. The plasma frequency is Drude's, unscreened. All electrons are taken to have one mean free path λ, which isn't calculated. Correlations that make electrons heavier are left out.", "These are the figures of the magnetic order that is given, and can change much with that order."], "caution": "The crystal's structure or ground state is in some doubt; see the notes after the results.", "values": {"plasma_frequency_eV": 0.94, "rms_fermi_velocity_1e5_m_per_s": 1.03, "resistivity_times_mean_free_path_1e-16_ohm_m2": 62.2, "spin_polarisation_of_current_percent": -93}, "structure": {"cell": {"a": 10.306}, "sites": [["Cu", "12d", 0.25, 0.5, 0], ["Cu", "12e", 0.2222, 0, 0], ["Sb", "8c", 0.2286, 0.2286, 0.2286], ["S", "2a", 0, 0, 0], ["S", "24g", 0.1163, 0.1163, 0.635]], "relaxed_in": "r²SCAN", "starting_structure": "a measured one from the Crystallography Open Database"}, "ground_state": {"method": "r²SCAN", "program": "dft", "energy_above_hull_meV_per_atom": 12, "magnetic_order": "ferromagnetic"}, "notes_on_the_results": {"notes": ["The mean plasma frequency is 0.18 eV for the majority spin and 0.92 eV for the minority spin, which add in squares. In these sums the two spins have 0.05 and 0.55 states per eV and atom, with root-mean-square velocities of 0.66 and 1.06 × 10⁵ m/s. With one relaxation time, the current's spin polarisation is 93%, in favour of the minority spin.", "The remaining notes are on the crystal's structure and ground state.", "DFT often gives a metal weak moments that the real one lacks, so this one's may not be real.", "The Cu ions lie on a symmetry axis and, by a rough count from the net moment, may have their d level partly filled. Uniform strains that split it led to no clearly lower state, but no run started from a Jahn–Teller distortion that alternates from ion to ion. So r²SCAN could have missed a gap that needs such a distortion, or an order of the orbitals or charges.", "The ground state's Fermi level lies about 0.2 eV below a gap of about 1.3 eV, with 2 holes between them for every 29 atoms."]}, "run_times": {"this_property": ["r²SCAN single point with band energies, 7 runs (29 atoms, 6×6×6 k-mesh, spin-polarised): from 62 s (bands at 16 k-points) to 4.4 min (bands at 160 k-points) on 16 vCPUs (AMD EPYC), summing to 20 min.", "BoltzTraP2, band interpolation and Boltzmann transport, 3 runs (29 atoms): from 4 s (22 bands, 16 irreducible k-points) to 4 s (20 bands, 56 irreducible k-points) on 4 vCPUs (Intel Xeon), summing to 12 s.", "Together these used 5.5 vCPU-hours."]}}